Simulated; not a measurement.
{"formula": "ErAgS2", "space_group": "I4_1md", "property": "relaxed structure and formation energy", "method": {"name": "r²SCAN", "program": "our DFT code", "known_error": "On compounds of trivalent lanthanides with 4f in the core in our tests, it missed measured volumes by 1.5% and five formation enthalpies by 0.1 eV per atom on average. Its competing phases and elements may have used any of our builds. Put on one zero, their energies agreed within 0.13 meV per atom in nine of ten, but about one magnetic run in fifty ended in another state."}, "notes": ["The hull is built from a list of measured and predicted phases of these elements, in the same method. Most of those were relaxed by a learned potential and then loosely by DFT, which in a few left the potential's cell as it was.", "A label such as S1 counts that element's sites, in the structure's order.", "A real form can lie above another if it is made at high pressure or temperature. DFT can also misrank two forms, as r²SCAN puts rutile above anatase, and hcp Co above bcc.", "Er is calculated as trivalent, with its 4f electrons held in the core, so their moment and levels are left out. Its PAW file is pslibrary's, regenerated with an added f projector that was set by agreement with VASP.", "Holding 4f in the core leaves false steps in formation energy from one lanthanide to the next. The energy above the hull mostly cancels these steps. A frozen 4f shell overstates the lanthanides' contraction. In our r²SCAN tests against measured cells, insulators' volumes were typically 2% too large with Pr or Nd and 1 to 2% too small with Dy to Tm, against 0.5% too large with Y, La or Lu.", "r²SCAN puts Cu's and Ag's filled d levels too high, so such a compound's gap is typically 0.6 to 1.1 eV too narrow, and can close."], "caution": "Some of these results are doubtful; see the notes after them.", "values": {"formation_energy_eV_per_atom": -1.549, "energy_above_hull_meV_per_atom": 18, "band_gap_eV": 1.32, "gap_is_direct": false, "least_direct_gap_eV": 2.58, "density_g_per_cm3": 6.56, "volume_Å3_per_atom": 21.48, "magnetic_order_without_4f_moments": "none", "dimensions_of_bonding": 3, "is_polar": true, "nearest_neighbours_Å": {"Er–S": 2.69, "Ag–S": 2.7}, "neighbours": {"Ag": "5 S (2 at 2.70, 1 at 2.76 and 2 at 2.79 Å) [AgS₅ square pyramid]", "Er": "6 S (1 at 2.69, 4 at 2.70 and 1 at 2.74 Å) [ErS₆ octahedron, angles 84 to 96°]", "S1": "3 Ag (2 at 2.70 and 1 at 2.76 Å) and 3 Er (2 at 2.70 and 1 at 2.74 Å)", "S2": "3 Er (1 at 2.69 and 2 at 2.70 Å) and 2 Ag at 2.79 Å"}, "shortest_distances_of_other_pairs_Å": {"Ag–Er": 3.69}, "lowest_mixture_of_other_formulas": [{"formula": "Er2S3", "space_group": "Ia-3", "share_of_atoms": 0.625, "formation_energy_eV_per_atom": -2.407, "structure_is_by_analogy": true}, {"formula": "Ag2S", "space_group": "Cmcm", "share_of_atoms": 0.375, "formation_energy_eV_per_atom": -0.125, "structure_is_from": "the Materials Project"}], "energy_above_that_mixture_meV_per_atom": 2}, "structure": {"cell": {"a": 5.374, "c": 11.9}, "sites": [["Ag", "4a", 0, 0, 0], ["Er", "4a", 0, 0, 0.462], ["S", "4a", 0, 0, 0.2318], ["S", "4a", 0, 0, 0.6878]], "relaxed_in": "r²SCAN", "before_relaxation": {"source": "a calculated one from the Materials Project", "space_group": "I4_1md", "cell": {"a": 5.373, "c": 11.89}, "sites": [["Ag", "4a", 0, 0, 0], ["Er", "4a", 0, 0, 0.4623], ["S", "4a", 0, 0, 0.2321], ["S", "4a", 0, 0, 0.6882]]}}, "notes_on_the_results": {"notes": ["A learned potential took the relaxation's first steps, and DFT finished it. Its relaxation looked for no distortion of lower symmetry, except any that an order of spins or orbitals brings. A separate calculation of its harmonic phonons, in the same method, gave an imaginary mode. That may mean that the crystal would distort at 0 K. These values are for the structure as given.", "Through its 5 S, Ag shares edges with 6 Er, and corners with 8 Ag (Ag–S–Ag 95 to 171°) and 3 Er. Through its 6 S, Er shares edges with 6 Ag and 4 Er, and corners with 3 Ag and 4 Er (Er–S–Er 168 to 170°).", "The formation energy is relative to fcc Ag, hcp Er (taken without spin, though weak 5d moments would lower that metal by about 20 meV per atom in r²SCAN with 4f frozen) and orthorhombic S₈.", "The crystal lies 18 meV per atom above another structure of this formula, one built by analogy in space group Pnma. That structure has a formation energy of −1.567 eV per atom and 22.2 Å³ per atom, and is listed with 16 atoms in its primitive cell. On its own mesh of k-points, that structure's gap is 2.5 eV in r²SCAN.", "The Er₂S₃ in the mixture lies 11 meV per atom below a measured form, which is in space group P2_1/m (COD 1526828).", "The relaxed crystal is itself among the listed phases, one from the Materials Project, and the Materials Project or the COD lists a sample in its space group.", "No moments survive from a start with parallel spins.", "The band gap is indirect, from the zone-boundary point k = (0.5, 0.5, 0) to Γ. The least direct gap lies at Γ. Here k is in the reciprocal axes of the conventional cell."]}, "run_times": {"relaxation_and_ground_state": ["Our DFT code, r²SCAN single point, 2 runs (8 atoms): 11 s (245 k-points) and 13 s (75 k-points, spin-polarised) on 4 vCPUs (AMD EPYC).", "Our DFT code, r²SCAN relaxation (8 atoms, 75 k-points, 6 steps): 10 s on 4 vCPUs (AMD EPYC).", "Our DFT code, r²SCAN single point with band energies, 2 runs (8 atoms, 75 k-points): 7 s (bands at 7 k-points) and 14 s (bands at 39 k-points) on 4 vCPUs (AMD EPYC).", "Together these used 3.7 vCPU-minutes."]}}